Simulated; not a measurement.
{"formula": "SrLa3Cr4O12", "space_group": "Cm", "property": "surface energy and work function", "of": {"face": "(1 1 -1)", "terminations": ["La2O4, with 2 Cr at 1.02 Å beneath it as cut", "2 O, with 2 Cr at 0.87 Å, 2 O at 1.70 Å and SrLa at 2.00 Å beneath it as cut"]}, "method": {"name": "r²SCAN on a slab", "program": "dft", "known_error": "In our r²SCAN tests on four faces of Fe and Ni, work functions were 0.25 to 1.0 eV too low, and Fe's mean surface energy matched measurement; other magnets' are untested."}, "notes": ["The slab was started in the crystal's magnetic order, and no other was tried at the face.", "The surface stress is rough: in our test on one face of a metal, it went from 0.8 to 1.9 N/m with the mesh and the thickness.", "The moments are sizes, for each element's outermost atoms, however deep those lie. Each is within a sphere whose radius is about 0.4 of its atom's shortest bond, so a change in that bond at the face changes the value by that alone.", "The slab's two sides differ, so its energy and stress are their means, and any pair of numbers is in the order of the terminations.", "The slab's atoms weren't shaken in DFT, so any distortion that orders the orbitals at the face may have been missed. In our tests with a U on six faces whose ions have a choice of orbitals, shaking lowered two surface energies, by 12 and 23%.", "The slab is bare and stoichiometric. A learned potential (PET-OMat) chose its cut and starting positions, from which r²SCAN relaxed it, with its middle held. A reconstruction may have been missed, and no other thickness was tried.", "The remaining notes are on the crystal's structure and ground state.", "Without a U, r²SCAN can turn an insulating oxide or halide with moments into a metal.", "r²SCAN can give a metal moments that are too large, or that the real one lacks, and can choose the wrong order."], "caution": "Some of these results are doubtful; see the notes after them.", "values": {"mean_surface_energy_J_per_m2": 1.76, "work_function_eV": [2.52, 5.69], "mean_tensile_surface_stress_averaged_over_directions_N_per_m": -0.7, "outer_atoms_move_out_from_slab_middle_A": [{"La": -0.08, "O": -0.01}, {"O": {"least": 0.31, "greatest": 0.49}}], "moment_within_spheres_of_topmost_atoms_μB": [{"Cr": 2.16}, {"Cr": {"least": 0.94, "greatest": 1.3}}], "their_moment_within_spheres_in_the_crystal_μB": [{"Cr": 2.15}, {"Cr": 2.15}]}, "structure": {"cell": {"a": 7.776, "b": 7.648, "c": 7.764, "beta": 90.49}, "sites": [["Sr", "2a", 0, 0, 0], ["La", "2a", 0.0001, 0, 0.5049], ["La", "2a", 0.4977, 0, 0.0048], ["La", "2a", 0.5055, 0, 0.5015], ["Cr", "4b", 0.2515, 0.2501, 0.2507], ["Cr", "4b", 0.2513, 0.2501, 0.7534], ["O", "2a", 0.2282, 0, 0.2901], ["O", "2a", 0.2831, 0, 0.7193], ["O", "2a", 0.7152, 0, 0.7805], ["O", "2a", 0.7717, 0, 0.2244], ["O", "4b", 0.0011, 0.279, 0.2551], ["O", "4b", 0.0015, 0.2208, 0.7446], ["O", "4b", 0.2516, 0.2841, 0.5022], ["O", "4b", 0.2556, 0.2178, 0.0017]], "relaxed_in": "r²SCAN", "starting_structure": "a calculated one from the Materials Project", "slab": {"atoms": 120, "thickness_A": 13.4, "surface_cell": {"a": 10.94, "b": 10.9, "gamma": 59.9}}}, "ground_state": {"method": "r²SCAN", "program": "dft", "energy_above_hull_meV_per_atom": 0, "magnetic_order": "antiferromagnetic"}, "notes_on_the_results": {"notes": ["Relaxing moves O atoms by up to 1.4 Å, so the values are of a face that has rearranged, and may no longer end as it was cut.", "The slab has a gap of 0.13 eV, at whose middle the Fermi level is taken.", "The cut breaks 25.2 La–O (2.44 to 3.00 Å), 11.6 Cr–O (1.93 to 1.97 Å) and 3.9 Sr–O (2.88 to 2.91 Å) bonds per nm², for the two new faces together.", "In r²SCAN+U (U = 1 eV on Cr) the crystal is a metal. Here it's relaxed and cut without the U, which our slabs keep only for closed shells, or for magnets with a clear gap. The slab's d or f electrons may still have settled in other orbitals than the crystal's, which isn't checked directly.", "Another cut of this face gives 1.75 J/m², as the mean of its two sides.", "The remaining notes are on the crystal's structure and ground state.", "The crystal's relaxation began in space group P1 with 20 atoms in the primitive cell, and ended within 0.03 Å of the higher symmetry of space group Cm.", "The ground state's Fermi level lies about 0.3 eV below a gap of about 1.7 eV, with 2 holes between them for every 40 atoms. A functional without exact exchange, or a high symmetry, can spread out a carrier that the real crystal traps."]}, "run_times": {"this_property": ["The learned potential PET-OMat, first guess at the structure, which DFT may not use (40 atoms): 17 s on 4 vCPUs (Intel Xeon).", "The learned potential PET-OMat, screening and relaxations of candidate slabs, 6 runs: from 11 s (at most 96 atoms) to 8.3 min (at most 163 atoms, 7 faces) on 16 vCPUs, summing to 23 min.", "r²SCAN relaxation in a fixed cell, 4 runs (80 atoms, spin-polarised, cell with vacuum): from 7.7 min (25 k-points, 8 steps) to 26 min (20 k-points, 9 steps) on 16 vCPUs, summing to 57 min.", "r²SCAN relaxation in a fixed cell, 2 runs (120 atoms, 16 k-points, spin-polarised, cell with vacuum): 25 min (12 steps) and 35 min (23 steps) on 32 vCPUs (Intel Xeon).", "r²SCAN single point, 9 runs (spin-polarised): from 2.3 min (40 atoms, 375 k-points) to 25 min (120 atoms, 25 k-points, cell with vacuum) on 16 vCPUs, summing to 75 min.", "r²SCAN single point with band energies (120 atoms, 25 k-points, bands at 14 k-points, spin-polarised, cell with vacuum): 15 min on 16 vCPUs (AMD EPYC).", "Together these used 77 vCPU-hours.", "These runs were for 6 cuts of its faces together."]}}